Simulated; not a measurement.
{"formula": "K2HgS2", "space_group": "Pbcm", "property": "Bader charges", "method": {"name": "r²SCAN+rVV10, with Bader's analysis of the density", "program": "our DFT code", "known_error": "In our tests on over 100 crystals, our DFT code's and VASP's mean charges of an element differed by 0.01 e in the median, and by about 0.3 e at most, in perchlorates, where our DFT code's match a calculation with all the electrons."}, "notes": ["Sites are numbered by element in the order of the structure's list, and are given only where an element's atoms differ by 0.05 e or more.", "A Bader charge is not an oxidation state: in a salt it's usually smaller, and in an alloy it also counts how the atoms share the space.", "Our own script averages the atoms' charges, and gives any maximum of the density on a bond between two like atoms of a non-metal or metalloid to those atoms.", "The values leave out spin–orbit coupling.", "The remaining notes are on the crystal's structure and ground state.", "The gap in r²SCAN+rVV10 is typically 20 to 30% too narrow, by our tests."], "values": {"mean_charges_e": {"K": 0.81, "Hg": 0.39, "S": -1.01}, "charges_of_unlike_sites_e": {"S1": -0.97, "S2": -1.04}, "mean_basin_volumes_Å3": {"K": 21.6, "Hg": 30.5, "S": 35.9}}, "structure": {"cell": {"a": 10.752, "b": 8.008, "c": 6.903}, "sites": [["K", "4c", 0.1062, 0.25, 0], ["K", "4d", 0.3869, 0.0466, 0.25], ["Hg", "4d", 0.2134, 0.6626, 0.25], ["S", "4d", 0.1065, 0.9153, 0.25], ["S", "4d", 0.3364, 0.4237, 0.25]], "relaxed_in": "r²SCAN+rVV10", "starting_structure": "a calculated one from the Materials Project"}, "ground_state": {"method": "r²SCAN+rVV10", "program": "our DFT code", "energy_above_hull_meV_per_atom": 0, "magnetic_order": "none"}, "run_times": {"this_property": ["Our DFT code, r²SCAN+rVV10 single point with Bader charges (20 atoms, 72 k-points): 16 s on 16 vCPUs (AMD EPYC)."]}}